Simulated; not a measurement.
{"formula": "ZrTe2Br5", "space_group": "C2/m", "property": "Bader charges", "method": {"name": "r²SCAN+rVV10, with Bader's analysis of the density", "program": "our DFT code", "known_error": "In our tests on over 100 crystals, our DFT code's and VASP's mean charges of an element differed by 0.01 e in the median, and by about 0.3 e at most, in perchlorates, where our DFT code's match a calculation with all the electrons."}, "notes": ["Sites are numbered by element in the order of the structure's list, and are given only where an element's atoms differ by 0.05 e or more.", "A Bader charge is not an oxidation state: in a salt it's usually smaller, and in an alloy it also counts how the atoms share the space.", "Our own script averages the atoms' charges, and gives any maximum of the density on a bond between two like atoms of a non-metal or metalloid to those atoms.", "The values leave out spin–orbit coupling."], "caution": "The crystal's structure or ground state is in some doubt; see the notes after the results.", "values": {"mean_charges_e": {"Zr": 2.25, "Te": 0.34, "Br": -0.59}, "charges_of_unlike_sites_e": {"Te1": 0.44, "Te2": 0.24, "Br1": -0.64, "Br2": -0.58, "Br3": -0.57}, "mean_basin_volumes_Å3": {"Zr": 12.8, "Te": 35.0, "Br": 36.5}}, "structure": {"cell": {"a": 13.268, "b": 11.34, "c": 9.547, "beta": 130.52}, "sites": [["Zr", "4g", 0, 0.1857, 0], ["Te", "4h", 0, 0.3335, 0.5], ["Te", "4i", 0.4337, 0, 0.6316], ["Br", "4i", 0.1652, 0, 0.0809], ["Br", "8j", 0.091, 0.164, 0.3385], ["Br", "8j", 0.1807, 0.3313, 0.0997]], "relaxed_in": "r²SCAN+rVV10", "starting_structure": "a calculated one from the Materials Project"}, "ground_state": {"method": "r²SCAN+rVV10", "program": "our DFT code", "energy_above_hull_meV_per_atom": 3, "magnetic_order": "none"}, "notes_on_the_results": {"notes": ["The basins leave out 3% of the cell, where the density is under 0.001 electrons per bohr³.", "The remaining notes are on the crystal's structure and ground state.", "In our tests on crystals of molecules, so narrow a gap in r²SCAN+rVV10 was typically 25 to 40% narrower than HSE06's."]}, "run_times": {"this_property": ["Our DFT code, r²SCAN+rVV10 single point with Bader charges (16 atoms, 72 k-points): 20 s on 16 vCPUs (AMD EPYC)."]}}